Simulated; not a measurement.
{"formula": "PtSnS", "space_group": "Pca2_1", "property": "Pockels effect", "method": {"name": "r²SCAN perturbation theory for χ⁽²⁾, the Raman tensors, the Born charges and the vibrations at Γ, in a clamped cell at 0 K and at low optical frequency", "program": "The DFT code, with our own scripts for combining those by Veithen, Gonze and Ghosez's formula", "known_error": "In our tests on three crystals whose gaps in r²SCAN are under 1.5 eV, CdSe's r was 0.9 times the measured one, GaAs's 1.4 times, and CuCl's had the wrong sign."}, "notes": ["r is in Voigt's notation, with x, y and z along a, b and c. Symmetry gives the entries that aren't listed, and all change sign in the inverted crystal.", "Each largest value is over all polarisations of the light and directions of the field. The field's sense, which isn't given, is the one that makes r positive, and its parts' signs follow that.", "A field E changes the refractive index n by −n³rE/2.", "Where a cation has a lone pair, as Pb, Bi and Sn can, r²SCAN can greatly overstate the polar distortion, as it did in PbTiO₃ and Sn₂P₂S₆.", "The values leave out spin–orbit coupling."], "structure": {"cell": {"a": 6.165, "b": 6.174, "c": 6.144}, "sites": [["Pt", "4a", 0.0072, 0.2359, 0], ["Sn", "4a", 0.1163, 0.6334, 0.1131], ["S", "4a", 0.1196, 0.1277, 0.3787]], "relaxed_in": "r²SCAN", "starting_structure": "a calculated one from the Open Quantum Materials Database"}, "values": {"largest_r_pm_per_V": 1.6, "largest_n3r_pm_per_V": 116, "largest_n3r_over_the_permittivity_along_the_field_pm_per_V": 4.54, "of_the_largest_r": {"light_polarised": "along c", "field": "along c", "electrons_part_pm_per_V": 1.44, "ions_part_pm_per_V": 0.16, "clamped_permittivity_along_the_field": 25.5, "vibrations_that_give_most": [{"frequency_cm-1": 88, "part_pm_per_V": 0.51, "kinetic_energy": "58% on Pt and 39% on Sn"}, {"frequency_cm-1": 153, "part_pm_per_V": -0.37, "kinetic_energy": "64% on Pt and 34% on Sn"}, {"frequency_cm-1": 173, "part_pm_per_V": -0.3, "kinetic_energy": "72% on Sn and 19% on Pt"}]}, "r_pm_per_V": {"r33": -1.6, "r51": 0.46, "r42": 0.33, "r23": -0.16, "r13": -0.04}, "electrons_parts_pm_per_V": {"r33": -1.44, "r51": 0.29, "r42": 0.39, "r23": 0.41, "r13": 0.3}, "ions_parts_pm_per_V": {"r33": -0.16, "r51": 0.17, "r42": -0.06, "r23": -0.57, "r13": -0.34}, "refractive_indices_for_light_polarised": {"along a": 4.111, "along b": 4.073, "along c": 4.165}}, "ground_state": {"method": "r²SCAN", "program": "dft", "energy_above_hull_meV_per_atom": 0, "magnetic_order": "none"}, "notes_on_the_results": {"notes": ["The electrons' response keeps r²SCAN's own gap, which is about 1.0 eV on its k-mesh, though a mesh can miss the band edges. The cell is clamped, as above its acoustic resonances, so the part that a piezoelectric strain adds is left out.", "The product n³r is largest for about the same light and field as r.", "The ratio of n³r to the clamped permittivity along the field is largest for about the same light and field as r.", "The remaining notes are on the crystal's structure and ground state.", "At its size, the gap in r²SCAN is typically 20 to 40% too narrow, by our tests, and can be under half the real one."]}, "run_times": {"this_property": ["r²SCAN DFPT Raman tensors and χ⁽²⁾ with their ground state (12 atoms, 4×4×4 k-mesh, 10×10×10 k-mesh for the density and further k-points of its own for the field's response): 12 min on 16 vCPUs (AMD EPYC).", "r²SCAN DFPT Γ-point phonons, permittivity and Born charges with their ground state (12 atoms, 96 k-points, 8×8×8 k-mesh for the density and further k-points of its own for the field's response): 2.3 min on 16 vCPUs (AMD EPYC).", "Together these used 3.9 vCPU-hours."]}}